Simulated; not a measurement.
{"formula": "ZnO", "space_group": "P6_3mc", "property": "lattice thermal conductivity", "of": {"temperature_K": 600}, "method": {"name": "the phonons' Boltzmann equation with three-phonon, four-phonon and isotope scattering, and wave-like tunnelling between branches, on forces from r²SCAN", "program": "The DFT code, phono3py 4.13 and FourPhonon 1.3, with our own scripts for the force constants", "known_error": "In our tests near 300 K, some in PBEsol, crystals that were too anharmonic for this method or had imaginary modes came out at 0.3 to 4 times the measured value."}, "notes": ["An element's sites are numbered in the order in which the structure lists them.", "Wavevectors q are in the reciprocal axes of the conventional cell.", "The remaining notes are on the crystal's structure and ground state.", "A crystal with this formula and space group has been made, but this one began from another, predicted structure, and needn't have the same arrangement of atoms.", "The gap of an oxide of Zn, Cd, In or tetravalent Sn in r²SCAN is often half the real one."], "caution": "Some of these results are doubtful; see the notes after them.", "values": {"conductivity_W_per_m_K": null}, "structure": {"cell": {"a": 3.223, "c": 20.989}, "sites": [["Zn", "2a", 0, 0, 0], ["Zn", "2b", "1/3", "2/3", 0.1251], ["Zn", "2b", "1/3", "2/3", 0.3749], ["Zn", "2b", "1/3", "2/3", 0.7501], ["O", "2a", 0, 0, 0.094], ["O", "2b", "1/3", "2/3", 0.2191], ["O", "2b", "1/3", "2/3", 0.469], ["O", "2b", "1/3", "2/3", 0.8439]], "relaxed_in": "r²SCAN", "starting_structure": "a calculated one from the Open Quantum Materials Database"}, "ground_state": {"method": "r²SCAN", "program": "dft", "energy_above_hull_meV_per_atom": 7, "magnetic_order": "none"}, "notes_on_the_results": {"notes": ["The conductivity isn't settled, since in displacements as large as thermal motion's at 600 K the cubic forces are 30.9% of the harmonic ones, and we trust force constants of the lattice at rest only up to 30%. Its phonons' widths are on average 1.9% of their frequencies. The fitted force constants give no imaginary phonon.", "The solution itself came to 13.6 W/(m K), as a mean over directions. That and the figures below may be far off, and count as no values. In our tests, crystals that were too anharmonic mostly came out at 0.4 to 0.9 times their measured conductivities, but CuI at 4 times. The force constants were fitted to the forces in 84 randomly displaced supercells, with Born charges found by perturbation theory with r²SCAN.", "By direction, the solution came to 14.3 W/(m K) in the plane of a and b, and 12.3 along c.", "The heat capacity is 3.30 MJ/(m³ K). In displacements as large as classical thermal motion's, the cubic forces are 31% of the harmonic ones. The strongest bonds set that figure, which says little of a loosely held atom. Over all the modes, most of which carry little heat, the phonons' widths are on average 1.9% of their frequencies. Four-phonon collisions make 24% of the scattering of those that carry the heat.", "Half of the heat is carried by phonons below 82 cm⁻¹, and nine tenths below 174, in a spectrum that reaches 562 and whose widest gap runs from 265 to 388. Half is carried by free paths of over 29 nm, in modes that hold 2.6% of the heat capacity. Half is carried by phonons that are faster than 2.7 km/s, and half by those that live longer than 11 ps. These medians follow whichever modes still carry the heat, so more scattering can raise them.", "By frequency, 19% of the heat is carried below 50 cm⁻¹, and from there, in steps of 25 cm⁻¹, the shares are 26, 15, 14, 10, 7, 3 and 3%, with 4% above 225. By branch, counted from the lowest at each wavevector, the first 6 carry 8, 9, 7, 8, 12 and 7%, and the other 42 together 50%.", "These are the 8 modes with the largest shares of the heat on this mesh of 507 wavevectors, each with its number of equivalent wavevectors, its frequency, speed and lifetime, and their joint share: branch 6 at q = (1/13, 0, 1/3), ×12, 61 cm⁻¹, 4.7 km/s, 25 ps, 3.8%; branch 5 at q = (1/13, 0, 0), ×6, 52 cm⁻¹, 4.3 km/s, 45 ps, 3.7%; branch 5 at q = (0, 0, 1/3), ×2, 35 cm⁻¹, 6.5 km/s, 100 ps, 3.5%; branch 11 at q = (1/13, 0, 1/3), ×12, 81 cm⁻¹, 5.4 km/s, 16 ps, 2.2%; branch 1 at q = (1/13, 0, 1/3), ×12, 26 cm⁻¹, 3.0 km/s, 34 ps, 2.1%; branch 2 at q = (1/13, 0, 1/3), ×12, 27 cm⁻¹, 2.5 km/s, 45 ps, 1.9%; branch 4 at q = (1/13, 0, 1/3), ×12, 44 cm⁻¹, 3.5 km/s, 31 ps, 1.8%; branch 8 at q = (1/13, 0, 1/3), ×12, 69 cm⁻¹, 4.3 km/s, 19 ps, 1.6%. The modes nearest Γ also stand for the longer waves that the mesh misses, so their shares, and those of the lowest frequencies, depend on the mesh. The four-phonon rates are sampled at random, so the lifetime and share of a mode that is scattered mostly that way can be far off.", "It would be 33% higher without four-phonon scattering, 4% higher with one isotope of each element, and 2% lower by relaxation times, which treat every collision as resisting the flow. Tunnelling between modes gives 6% of it, or 0.79 W/(m K), which is left out of the shares of the heat above. Our own correction for the longest sound waves, which phono3py's mesh samples poorly, gives 7% of the conductivity. In grains of 100 nm, whose walls scatter every phonon, it is 9.66 W/(m K), or 71% as much. Of the heat in those grains, tunnelling aside, half is carried below 101 cm⁻¹ and nine tenths below 201, and the lowest three branches carry 21%. With the bulk crystal's tunnelling, the conductivity within such a grain is 10.4 W/(m K) along a, 10.4 along b and 8.15 along c. Tunnelling isn't calculated again for the mean values without four-phonon scattering, with one isotope of each element and in grains, but is held at 0.79 W/(m K).", "By the fitted force constants, the lowest optical mode at Γ is 38 cm⁻¹, moving the atoms mostly perpendicular to c, with 81% of its kinetic energy on Zn (38% on Zn4 and 30% on Zn3) and 19% on O; and the lowest mode of the waves that double the cell, at A, is 20 cm⁻¹, moving the atoms mostly perpendicular to c, with 81% of its kinetic energy on Zn (20% on Zn4 and 20% on Zn1) and 19% on O. Under 40 cm⁻¹ the fit can be off by tens of cm⁻¹, and can hide a weak instability.", "A separate calculation of its harmonic spectrum, by frozen waves, found no imaginary mode at its own wavevectors.", "The remaining notes are on the crystal's structure and ground state.", "The crystal lies 7 meV per atom above another structure of this formula, a measured one (COD 2300450) in space group P6_3mc too but with its atoms arranged differently."]}, "run_times": {"this_property": ["Drawing of randomly displaced supercells: 2 s on 4 vCPUs (AMD EPYC).", "r²SCAN single point, 72 runs: from 10 s (64 atoms, 10 k-points) to 40 s (80 atoms, 24 k-points) on 16 vCPUs (AMD EPYC), summing to 18 min.", "r²SCAN single point, 16 runs (48 atoms): from 24 s to 34 s (both of those: 10 k-points) on 4 vCPUs (AMD EPYC), summing to 8.2 min.", "r²SCAN DFPT permittivity and Born charges with their ground state (16 atoms, 200 k-points, further k-points of its own for the field's response): 43 s on 16 vCPUs (AMD EPYC).", "phono3py and FourPhonon, phonon Boltzmann transport with three-phonon scattering and randomly sampled four-phonon processes, after a fit of force constants to given forces (16 atoms, 507 three-phonon q-points): 4.3 min on 16 vCPUs (AMD EPYC).", "Together these used 6.8 vCPU-hours."]}}